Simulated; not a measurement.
{"formula": "Sr2YTaO6", "space_group": "P2_1/c", "property": "the electronic and static permittivities, Born charges and optical vibrations at Γ", "method": {"name": "the dielectric response, starting from the crystal as relaxed in HSE06+D3", "program": "our DFT code", "run_in": "HSE06+D3", "by_quantity": ["birefringence: HSE06+D3, of the electrons alone, at long wavelengths; in size", "refractive index: HSE06+D3, of the electrons alone, at long wavelengths"], "in_general": "Perturbation theory gives the electronic permittivity and, except in most magnets, the Born charges. Where it can't take the ground state's functional, another stands in. Harmonic vibrations give the ions' part. Against measurements, r²SCAN's electronic permittivity was typically 5% off (HSE06's 2%), at worst 31% high or 66% low, and the top frequency 3%. Across 120 crystals, r²SCAN's static permittivity was typically 4% off below 20, and 21% above. Our DFT code gives the electrons' response and force constants. A repeat uses VASP. Our own scripts take slopes where runs give only forces or Berry phases, impose symmetry and sum rules, find the modes, and apply Gonze and Lee's formulas.", "caveats": ["Our DFT code calculated the response to a field and the vibrations at Γ by perturbation theory in HSE06+D3, for the relaxed crystal. The force constants come from a coarser k-mesh than usual, and are corrected by the change that r²SCAN shows between the two. The field's k-mesh was a little too coarse. So the response is corrected by two thirds of the change that r²SCAN shows from that mesh to a converged one, since HSE06's electronic permittivity changed by about that share in our tests.", "Those differ slightly, which adds to the error of any difference between the runs, and can by itself fail a check."]}, "values": {"electronic_permittivity": 3.85, "static_permittivity": 23.8, "refractive_index": 1.962, "birefringence": 0.01, "lowest_optical_vibration_at_Γ_in_cm⁻¹": 89, "highest_vibration_at_Γ_without_the_longitudinal_shift_in_cm⁻¹": 830, "highest_vibration_at_Γ_with_the_longitudinal_shift_in_cm⁻¹": 830}, "structure": {"cell": {"a": 5.747, "b": 5.829, "c": 9.971, "beta": 125.02}, "sites": [["Sr", "4e", 0.258, 0.0375, 0.7495], ["Y", "2a", 0, 0, 0], ["Ta", "2d", 0.5, 0, 0.5], ["O", "4e", 0.1824, 0.0247, 0.2651], ["O", "4e", 0.2664, 0.696, 0.0418], ["O", "4e", 0.3525, 0.2241, 0.0457]], "relaxed_in": "HSE06+D3", "starting_structure": "a measured one from the Crystallography Open Database"}, "notes_on_the_results": {"notes": ["Our DFT code calculated the response to a field and the vibrations at Γ by perturbation theory in HSE06+D3, for the relaxed crystal. The force constants come from a coarser k-mesh than usual, and are corrected by the change that r²SCAN shows between the two. The field's k-mesh was a little too coarse. So the response is corrected by two thirds of the change that r²SCAN shows from that mesh to a converged one, since HSE06's electronic permittivity changed by about that share in our tests. Uncorrected, its mean is 3.80.", "Electronic permittivity ε∞, with the ions held: 3.85 along b, and from 3.83 to 3.87 in the plane of a and c, with a mean of 3.85. Well below the gap and above the vibrations, the mean gives a refractive index of 1.962, and the birefringence is 0.010.", "Born charges in e, as means over directions: Sr +2.48, Y +4.37, Ta +6.53, O1 −2.65 (principal values −4.24, −1.97 and −1.73), O2 −2.64 (principal values −4.24, −1.90 and −1.78), O3 −2.64 (principal values −4.27, −1.88 and −1.79).", "Static permittivity, with the ions free and the cell held: 23.4 along b, and from 22.0 to 26.0 in the plane of a and c, with a mean of 23.8. Of the 19.9 that the ions add to the mean, 2.45 comes from the vibration at 211 cm⁻¹ (kinetic energy 43% Y and 43% O), 2.40 from that at 213 cm⁻¹ (48% Y and 39% O) and 1.73 from that at 275 cm⁻¹ (54% O, 28% Ta and 14% Y). The lowest vibration that adds 0.1 or more is at 97 cm⁻¹ (54% Sr and 39% Ta), and adds 0.30. The polar vibrations' mean frequency, weighted by what each adds and taken over inverse squares, is 179 cm⁻¹.", "Optical vibrations at Γ, without the longitudinal shift, run from 89 to 830 cm⁻¹, and number 57. The lowest one's kinetic energy is 43% Ta, 34% Sr and 16% O, and the highest one's 100% O. With the field that a long polar wave brings, the polar vibrations reach 727 cm⁻¹ at most, so the highest frequency is still the 830 of one that isn't polar."]}, "run_times": {"this_calculation": ["Our DFT code, HSE06+D3 DFPT Γ-point phonons with their ground state (20 atoms, 18 k-points): 7.2 min on 16 vCPUs (AMD EPYC).", "Our DFT code, r²SCAN DFPT Γ-point phonons with their ground state, 2 runs (20 atoms): 35 s (36 k-points) and 45 s (18 k-points) on 16 vCPUs.", "Our DFT code, HSE06 single point (20 atoms, 8 k-points): 18 s on 16 vCPUs (Intel Xeon).", "Our DFT code, HSE06 DFPT permittivity and Born charges with their ground state (20 atoms, 8 k-points): 5.7 min on 16 vCPUs (AMD EPYC).", "Our DFT code, r²SCAN DFPT permittivity and Born charges with their ground state (20 atoms, 8 k-points): 2.3 min on 4 vCPUs (Intel Xeon).", "Our DFT code, r²SCAN DFPT permittivity and Born charges with their ground state (20 atoms, 36 k-points, further k-points of its own for the field's response): 16 s on 16 vCPUs (Intel Xeon).", "Together these used 4.1 vCPU-hours."]}}